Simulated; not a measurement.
{"formula": "Pd4SnSb3", "space_group": "Imm2", "property": "optical response and colour of a metal", "method": {"name": "r²SCAN", "program": "dft", "known_error": "In our tests on 21 metals, its reflectance near 633 nm missed the measured one by 4 percentage points in the median, but by 19 to 28 in copper, TiN and AuAl₂, and in an earlier test by 38 in VN."}, "notes": ["The spectrum is that of independent particles, without local fields or spin–orbit coupling. The free electrons' damping isn't calculated, but taken as 0.1 eV. The transitions between bands are smeared by 0.1 eV, and their lifetimes, which would smooth peaks and dips, are left out.", "A reflectance is a flat surface's at normal incidence, and the colour is that of its mirror reflection in daylight. They and ε are means over polarisations. The film is free-standing and has that mean ε, and the sunlight is AM1.5G. The sphere is far smaller than the wavelength, and a value for a range is a mean over photon energy.", "The lowest plasmon is taken as the first energy at which ε₁ rises through zero with an ε₂ under 2, or under 5 if that zero is sharp. The strongest peak of energy loss can lie far higher. Over 8 eV ε₁ often grazes zero, so the plasmon can be many eV wide, and another zero could have counted. Its energy hasn't been tested against measurement."], "structure": {"cell": {"a": 4.094, "b": 11.307, "c": 7.063}, "sites": [["Pd", "4d", 0, 0.1246, 0], ["Pd", "4d", 0, 0.375, 0.0054], ["Sn", "2a", 0, 0, 0.3372], ["Sb", "2b", 0, 0.5, 0.3359], ["Sb", "4d", 0, 0.2548, 0.669]], "relaxed_in": "r²SCAN", "starting_structure": "a calculated one, made by putting other elements into a structure from the Materials Project or the Crystallography Open Database and relaxing it with the learned potential PET-OMat"}, "values": {"unscreened_plasma_energy_of_free_electrons_eV": 5.85, "least_unscreened_plasma_energy_over_polarisations_eV": 5.39, "polarisation_of_plasmon_and_onset": "along a", "lowest_plasmon_eV": 15.4, "interband_onset_eV": null, "reflectance_percent": {"450 nm": 55, "550 nm": 69, "633 nm": 71, "650 nm": 70}, "permittivity_at_633_nm": {"ε1": -14, "ε2": 17}, "interband_ε2": {"0.5 eV": 75, "0.75 eV": 45, "1 eV": 35, "1.25 eV": 28, "1.5 eV": 26, "2 eV": 16, "3 eV": 8.3, "5 eV": 6.5}, "plasmonic_quality_−ε1/ε2_at_633_nm": 0.81, "colour_CIELAB": {"L*": 86, "a*": -1, "b*": 12, "C*": 12}, "sunlight_absorbed_by_an_opaque_piece_percent": 30, "daylight_through_a_10_nm_film_percent": 29, "width_of_hyperbolic_range_eV": 0.0, "absorption_of_a_small_sphere_in_water_um2_per_um3": {"400 to 700 nm": 22, "700 to 1350 nm": 4.2}, "mean_interband_ε2_from_800_to_2500_nm": 39}, "ground_state": {"method": "r²SCAN", "program": "dft", "energy_above_hull_meV_per_atom": 0, "magnetic_order": "none"}, "notes_on_the_results": {"notes": ["The free electrons' plasma energy is 5.85 eV (6.2 along a, 5.4 along b and 6.0 along c). The plasmon is given for light polarised along a, where the crystal conducts best. With the transitions between bands, the lowest plasmon lies at 15.40 eV, where that polarisation's ε₁ rises through zero and ε₂, with the free electrons' part, is 0.96.", "For light polarised along a, the ε₂ of the transitions between bands is already over 1 at 0.3 eV, the lowest energy that is looked at, so no onset is given. A clear window, in which it stays under 1 just above the plasmon, is looked for only where the plasmon lies under 5 eV.", "At 633 nm, by axis, ε is −18 + 17i along a, −5.5 + 20i along b and −19 + 16i along c. Depending on the polarisation, it reflects 75% along a, 59% along b and 77% along c, a contrast of 18 points.", "The absorption of a small sphere of it in water has no strong, clear peak between 0.5 and 5 eV, but rises to 74 μm² per μm³ by 5 eV. The sphere's plasmon needs ε₁ near −3.5 and a small ε₂.", "From 3.28 eV to 4.35 eV, ε₁ is negative for one polarisation and positive for another. But to count as hyperbolic it has to be larger in size than ε₂ in both, and no such range is 0.05 eV wide. Within that stretch it comes nearest at 4.04 eV, where ε is −2.5 + 6.8i along a, 0.83 + 8.8i along b and −2.5 + 6.6i along c."]}, "run_times": {"this_property": ["r²SCAN single point with independent-particle optics (8 atoms, 384 k-points, 96-point k-mesh for the optics, 135 bands, k·p interpolation between the k-points): 2.2 min on 4 vCPUs (AMD EPYC)."]}}